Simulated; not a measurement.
{"formula": "BaYGaS4", "space_group": "P2_1/m", "property": "effective masses", "method": {"name": "r²SCAN+rVV10 without spin–orbit coupling or phonons, as the bare bands' conductivity masses, averaged over each edge's carriers at 300 K", "program": "The DFT code and BoltzTraP2 26.3.1", "known_error": "In our tests against HSE06 with spin–orbit coupling, r²SCAN's mean masses were 8% off for the electrons of 12 semiconductors and 13% off for the holes of nine, which were mostly too light."}, "notes": ["A carrier's mass is the harmonic mean over directions.", "The distance to the next band is the least at one k-point, among the states within 0.1 eV of the edge.", "Coordinates of k are in the reciprocal axes of the conventional cell.", "The remaining notes are on the crystal's structure and ground state.", "The gap in r²SCAN+rVV10 is typically 20 to 30% too narrow, by our tests."], "values": {"electron_mass_mₑ": 0.65, "electron_masses_by_direction_mₑ": {"at 8° from [10−1]": 0.53, "along b": 0.6, "at 7° from [101]": 0.96}, "electron_density_of_states_mass_mₑ": 0.67, "effective_density_of_conduction_states_at_300_K_per_cm3": 1.4e+19, "conduction_bottom_at": "zone-boundary point k = (0.5, 0, 0)", "distance_to_the_next_conduction_band_eV": 1.05, "hole_mass_mₑ": 0.86, "hole_masses_by_direction_mₑ": {"along b": 0.33, "at 8° from [101]": 3.8, "at 8° from [10−1]": 5.2}, "hole_density_of_states_mass_mₑ": 1.6, "effective_density_of_valence_states_at_300_K_per_cm3": 5.3e+19, "valence_top_at": "Γ", "distance_to_the_next_valence_band_eV": 0.31}, "structure": {"cell": {"a": 6.471, "b": 6.64, "c": 8.386, "beta": 107.94}, "sites": [["Ba", "2e", 0.2484, 0.25, 0.4388], ["Y", "2e", 0.2754, 0.25, 0.946], ["Ga", "2e", 0.7292, 0.25, 0.8237], ["S", "2e", 0.924, 0.25, 0.644], ["S", "2e", 0.9484, 0.25, 0.0868], ["S", "4f", 0.4895, 0.508, 0.7811]], "relaxed_in": "r²SCAN+rVV10", "starting_structure": "a calculated one from the Alexandria database"}, "ground_state": {"method": "r²SCAN+rVV10", "program": "dft", "energy_above_hull_meV_per_atom": 58, "magnetic_order": "none"}, "run_times": {"this_property": ["r²SCAN+rVV10 single point with band energies, 6 runs (14 atoms, 30 k-points): from 7 s (bands at 53 k-points) to 24 s (bands at 320 k-points) on 16 vCPUs (AMD EPYC), summing to 1.7 min.", "BoltzTraP2, band interpolation and Boltzmann transport (14 atoms, 3 bands, 737 irreducible k-points): 29 s on 4 vCPUs (AMD EPYC).", "Together these used 29 vCPU-minutes."]}}